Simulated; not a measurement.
{"formula": "K2S3", "space_group": "Cmc2_1", "property": "dielectric response", "method": {"name": "r²SCAN perturbation theory for the field, and r²SCAN+rVV10 finite displacements for the vibrations, at 0 K", "program": "dft", "known_error": "In our tests against measurements, in r²SCAN, electronic permittivities of main-group and closed-shell compounds were typically 4% too high (65 crystals), and static ones under 20 were 4% off (85, mostly measured at room temperature)."}, "notes": ["The indices and the reflectance, at normal incidence, hold well below the gap and above the vibrations, and the polarisability is by Clausius and Mossotti's relation. A single permittivity is a mean over directions, and the single index and the reflectance follow from the mean electronic permittivity. The principal indices are listed lowest first, and the birefringence is their spread.", "Tensors have x along a and y in the plane of a and b, and a Born tensor is that of the atom at its site's listed position, with a row for each direction of the field. An element's sites are numbered in the structure's order.", "The listed frequencies are harmonic, at Γ and transverse, with each degenerate set given once. Stability away from Γ wasn't calculated.", "The static permittivity is for a cell that keeps its shape, so it leaves out any part from a piezoelectric strain.", "The remaining notes are on the crystal's structure and ground state.", "The gap in r²SCAN+rVV10 is typically 20 to 30% too narrow, by our tests."], "caution": "The crystal's structure or ground state is in some doubt; see the notes after the results.", "values": {"static_permittivity": 6.58, "electronic_permittivity": 3.87, "ionic_permittivity": 2.72, "refractive_index": 1.97, "principal_refractive_indices": [1.768, 1.942, 2.168], "birefringence": 0.4, "reflectance_below_the_gap": 0.106, "electronic_polarisability_Å3_per_formula_unit": 15.4, "static_permittivity_tensor": [[8.12, 0, 0], [0, 5.25, 0], [0, 0, 6.39]], "electronic_permittivity_tensor": [[4.7, 0, 0], [0, 3.13, 0], [0, 0, 3.77]], "born_charges_e": [{"site": "K1", "mean": 1.19, "tensor": [[1.26, 0, 0], [0, 1.27, 0.02], [0, 0, 1.05]]}, {"site": "K2", "mean": 1.09, "tensor": [[0.91, 0, 0], [0, 1.22, 0.06], [0, 0.05, 1.15]]}, {"site": "S1", "mean": 0.28, "tensor": [[1.41, 0, 0], [0, -0.55, 0.42], [0, 0.48, -0.03]]}, {"site": "S2", "mean": -1.28, "tensor": [[-1.79, -0.33, -0.55], [-0.13, -0.97, -0.1], [-0.17, -0.15, -1.08]]}], "infrared_active_frequencies_cm-1": [64, 80, 101, 107, 107, 113, 116, 128, 129, 138, 139, 161, 172, 182, 189, 194, 243, 249, 446, 459, 462], "permittivity_that_each_adds": [0.0, 0.06, 0.64, 0.0, 0.19, 0.0, 0.18, 0.07, 0.61, 0.19, 0.06, 0.02, 0.1, 0.32, 0.01, 0.05, 0.02, 0.01, 0.15, 0.01, 0.02], "other_optical_frequencies_cm-1": [74, 91, 105, 119, 164, 448], "highest_polar_longitudinal_frequency_cm-1": 468}, "structure": {"cell": {"a": 7.263, "b": 9.904, "c": 7.325}, "sites": [["K", "4a", 0, 0.077, 0], ["K", "4a", 0, 0.395, 0.2266], ["S", "4a", 0, 0.2956, 0.6811], ["S", "8b", 0.2298, 0.341, 0.8424]], "relaxed_in": "r²SCAN+rVV10", "starting_structure": "a measured one from the Crystallography Open Database"}, "ground_state": {"method": "r²SCAN+rVV10", "program": "dft", "energy_above_hull_meV_per_atom": 0, "magnetic_order": "none"}, "notes_on_the_results": {"notes": ["Of the 2.72 that the ions add to the mean permittivity, 0.64 comes from the vibration at 101 cm⁻¹ (kinetic energy 59% S and 41% K), 0.61 from that at 129 cm⁻¹ (54% K and 46% S) and 0.32 from that at 182 cm⁻¹ (51% K and 49% S). The polar vibrations' mean frequency, weighted by what each adds and taken over inverse squares, is 127 cm⁻¹.", "The lowest optical vibration's kinetic energy is 52% S and 48% K, and the highest one's 100% S.", "The remaining notes are on the crystal's structure and ground state.", "Learned potentials relaxed some other structures of this formula and put them higher, and DFT didn't calculate them, so one may still be lower."]}, "run_times": {"this_property": ["r²SCAN+rVV10 finite-difference Γ-point phonons with their ground state (10 atoms, 60 k-points): 46 s on 16 vCPUs (AMD EPYC).", "r²SCAN DFPT permittivity and Born charges with their ground state (10 atoms, 60 k-points, further k-points of its own for the field's response): 18 s on 16 vCPUs (AMD EPYC).", "Together these used 17 vCPU-minutes."]}}